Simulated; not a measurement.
{"material": "amorphous Zr₇₁Ta₂₉ oxide", "family": "optical oxide films and glasses", "design": {"base": "Zr", "second": "Ta", "second_percent": 29, "third": null, "third_percent": 0, "fourth": null, "fourth_percent": 0}, "nominal_atomic_percent": {"O": 68.2, "Ta": 9.22, "Zr": 22.58}, "method": "The learned potential PET-MAD-S 1.6 cooled 6 melts of about 101 atoms (starting temperature 4200 to 4500 K) at 92 to 98 K/ps, with its pressure corrected to DFT's, to 45% of their starting temperature, and then to 300 K in a few ps. r²SCAN+rVV10 then relaxed each glass's atoms and volume at 0 K. Springs kept the hot anions from pairing. So fast a quench leaves more disorder than a real glass has, and the composition may really crystallise or unmix. VASP then calculated the cells in r²SCAN+rVV10 at one k-point, without spin. A cell counts as relaxed if no force is over 0.15 eV/Å. A learned potential proposes how the ions follow a strain or a field, and directions in which it slides are pinned. That can leave one cell's modulus a fifth too high. The moduli are Voigt's averages, an upper bound. Neighbours are counted within 1.32 times the cation's usual distance to its three nearest anions, and their means are over the cations. The mean bond length averages each kind of bond's median. The formation energy is from the elements' crystals and molecules, whose runs had their own cutoff and k-meshes, with no correction. The electrons' responses are plain r²SCAN's. The spectrum is of independent electrons on a finer mesh, with the empty bands raised by HSE06's shift. Tauc's line is fitted where α is 30,000 to 200,000 per cm, and no gap is given where it ends well below the cells' lowest transitions. The index is at 633 nm, from ε∞ in a finite field, with that spectrum's dispersion.", "check_against_measurements": {"summary": "Against measurements on dense films and bulk glasses of oxides and oxynitrides, this method's mean error, and its root-mean-square error in a change, were: density 1% low and 5% (45 cases); Young's modulus 18% low and 21% (29 cases); index 1% high and 3% (34 cases); dielectric constant κ 3% low and 37% (76 cases); Tauc gap 13% low and 23% (31 cases, and 1 with no value). Over amorphous materials of all sorts, they were 1% high and 2% for 50 bond lengths, and 1% high and 13% for 53 coordination numbers. No formation energy or thermal conductivity was compared.", "properties": {"density": {"bar": "met", "least_change_taken_as_resolved": "12%"}, "Young's modulus": {"bar": "missed, with an error in a change of 21% (23% among films), against a bar of 11% and 64% for predicting no change", "least_change_taken_as_resolved": "26%"}, "refractive index": {"bar": "missed, with an error in a change of 4.1% among films, against a bar of 3.5% and 19% for predicting no change", "least_change_taken_as_resolved": "7%"}, "dielectric constant κ": {"bar": "missed, with an error in a change of 37% (45% among films), against a bar of 15% and 90% for predicting no change", "least_change_taken_as_resolved": "57%"}, "Tauc gap": {"bar": "missed, with an error in a change of 23%, against a bar of 9% and 39% for predicting no change", "least_change_taken_as_resolved": "26%"}, "mean bond length": {"bar": "missed, with an error in a change of 2.7% among films, against a bar of 2% and 22% for predicting no change", "least_change_taken_as_resolved": "4%"}, "mean coordination number": {"bar": "missed, with an error in a change of 13% (15% among films), against a bar of 10% and 69% for predicting no change", "least_change_taken_as_resolved": "17%"}}}, "known_limit": "In the comparison with measurements, five of nine films with much La or Zr had a calculated κ of 1.6 to 1.8 times the measured one, though two of LaLuO₃ had a third too little. So a rise in κ that comes from adding either may not be real.", "density_g_per_cm3": {"mean": 6.24, "standard_error": 0.111, "cells": 6}, "youngs_modulus_gpa": {"mean": 117.323, "standard_error": 7.788, "cells": 6}, "refractive_index": {"mean": 2.149, "standard_error": 0.026, "cells": 4}, "static_dielectric_constant": {"mean": 20.619, "standard_error": 1.522, "cells": 4}, "tauc_gap_ev": {"mean": 4.866, "standard_error": 0.065, "cells": 4}, "mean_coordination": {"mean": 6.281, "standard_error": 0.086, "cells": 6}, "mean_bond_length_angstrom": {"mean": 2.091, "standard_error": 0.004, "cells": 6}, "formation_energy_ev_per_atom": {"mean": -3.445, "standard_error": 0.01, "cells": 6}, "reuss_lower_bound_on_youngs_modulus_gpa": 102.981, "neighbours": {"O": {"Ta": {"number": 0.791, "median_distance_angstrom": 1.976}, "Zr": {"number": 2.136, "median_distance_angstrom": 2.134}}, "Ta": {"O": {"number": 5.821, "median_distance_angstrom": 1.976}}, "Zr": {"O": {"number": 6.471, "median_distance_angstrom": 2.134}}}, "spectrum": {"note": "Near and below the gap it includes the defect states that so fast a quench leaves.", "photon_energy_ev": [3.9, 4.4, 4.9, 5.4, 5.9, 6.4, 6.9, 7.4, 7.9], "epsilon_2": [0.0, 0.0, 0.048, 0.558, 1.867, 3.716, 5.28, 5.783, 5.74]}, "notes_on_the_results": {"remarks": ["HSE06's highest filled and lowest empty levels at Γ, which may be a defect's, lie 4.95, 5.13, 4.73, 4.58 eV apart in the cells. It puts the six levels on each side of the gap 1.09 eV further apart, on average, than r²SCAN does.", "Tauc's line is fitted to the cells' mean r²SCAN spectrum of independent electrons, raised by that much, where α is 30,000 to 200,000 cm⁻¹. α first reaches 10,000 cm⁻¹ at 5.05 eV and 100,000 cm⁻¹ at 5.60 eV.", "The cells' own indices are 2.188, 2.080, 2.138, 2.190, and those cells' mean density is 6.185 g/cm³."]}, "run_times": ["melt and quench on the learned potential PET-MAD-S 1.6 (with VASP's single points, to correct its pressure), 6 runs (97 to 104 atoms): 4,891 to 10,771 s each on 4 vCPUs (AMD EPYC).", "r²SCAN+rVV10 relaxation in VASP, 6 runs (97 to 104 atoms): 375 to 1,068 s each on 16 vCPUs (AMD EPYC, Intel Xeon).", "r²SCAN response to a field in VASP, 4 runs (97 to 104 atoms): 1,674 to 2,140 s each on 16 vCPUs (AMD EPYC).", "r²SCAN+rVV10 force constants in VASP, 4 runs (97 to 104 atoms): 535 to 823 s each on 16 vCPUs (AMD EPYC, Intel Xeon).", "r²SCAN+rVV10 elastic constants in VASP, 6 runs (97 to 104 atoms): 705 to 1,504 s each on 16 vCPUs (AMD EPYC).", "HSE06 levels in VASP, 4 runs (97 to 104 atoms): 216 to 280 s each on 16 vCPUs (AMD EPYC, Intel Xeon).", "r²SCAN optical spectrum in VASP, 4 runs (97 to 104 atoms): 777 to 1,020 s each on 16 vCPUs (AMD EPYC)."]}